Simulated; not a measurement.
{"title": "Selective deposition: Hf(NMe₂)₄ [tetrakis(dimethylamido)hafnium] on a layer of the inhibitor Hthd [2,2,6,6-tetramethyl-3,5-heptanedione (enol)] on bare Cu(111)", "layer": {"each_molecule_binds_by": "Hthd → C₁₁H₁₉O₂* + ½ H₂", "molecules_in_the_full_cell": 2, "molecules_per_nm2": 1.3, "note": "The layer is taken as given here, whether or not it would form and last at a process's temperature."}, "notation": "A star marks what is bound to the surface, and an inhibitor's group is written as its formula in square brackets.", "series": [{"series": "Selective deposition: Hf(NMe₂)₄ [tetrakis(dimethylamido)hafnium] on a layer of Hthd [2,2,6,6-tetramethyl-3,5-heptanedione (enol)] on each surface", "what_changes": "the surface"}, {"series": "Selective deposition: each precursor on a layer of Hthd [2,2,6,6-tetramethyl-3,5-heptanedione (enol)] on bare Cu(111)", "what_changes": "the precursor"}, {"series": "Selective deposition: Hf(NMe₂)₄ [tetrakis(dimethylamido)hafnium] on a layer of each inhibitor on bare Cu(111)", "what_changes": "the inhibitor"}], "method": {"slab": "The slab was cut from the bulk crystal, with 4 atomic layers. The lowest 2 are held at the bulk's places. Its pattern was then repeated in a wider cell. Learned potentials proposed the layer's packing. For this record DFT relaxed all but the 54 held atoms of the slab's 172 (Cu₁₀₈C₂₂H₃₈O₄), in a periodic cell of 13.08 by 13.08 Å at 120° (1.48 nm²) that is 27.5 Å high. Those atoms and that height are the full layer's.", "dft": "Plane-wave PAW DFT, with a cutoff of 540 eV (around which the plane waves fade out), a 2×2 mesh of k-points shifted from Γ by 0.5 and 0.5 of a step, Gaussian smearing of 0.2 eV and a dipole correction. Each gas is one molecule in a box, at the same cutoff. Structures were converged on r²SCAN+rVV10's own forces, to 0.05 eV/Å, or at worst 0.1, unless a doubt says otherwise, by our optimiser, in which a learned potential only chooses the next point. Each energy is then a single point with a search for lower electronic states, magnetic ones included. The values in optB88-vdW and rev-vdW-DF2 are such single points on r²SCAN+rVV10's structures, and not those methods' own minima or saddles.", "search": "The structures were proposed by the potential PET-MAD (PET-MAD-S 1.6, learned from r²SCAN without spin), with D3(BJ) added. For binding, the whole precursor was dropped on the layer from up to 30 starts, and the lowest were briefly annealed with the layer. A reaction's own start counts as bound too, unless the potential's way in to it has a hump that would hinder it. A lower start behind such a hump is noted, or listed as a reaction if it binds by over 1.8 eV. Each search's energies count from the lowest, in DFT, of a few forms of the layer alone, among them any lower one that it had itself made. These reactions were searched, unless a note says otherwise: up to three sorts with the face itself, at the roomiest places that the layer leaves, and the likeliest of a few sorts of attack on the inhibitor. For each, the precursor was lowered into the layer from up to 30 starts, held with its bonds half made, and annealed. The lowest structures were climbed to saddles, or scanned along those bonds. Where the top was low, the precursor was also drawn back out by stages, to look for a higher point on its way in. DFT then converged the best path's top and its products, but didn't follow the path between them. A saddle has a negative curvature in DFT along the reacting bonds, and may have soft unstable motions besides. Where none was reached, the top is a structure that springs held, without the springs' energy, which can lie above or below the true saddle. Where the way in has a top too, the values are for the one whose free energy at 500 K is estimated to be higher, and each rate takes whichever is higher by its own method and temperature. A second learned potential also annealed some of the best structures, and its structure is used where DFT found that clearly lower. A lower pose or path, or another reaction altogether, may exist.", "warnings": "The optimiser's points go through the program's interface for dynamics, which can warn of a trajectory's energy whenever the search jumps to an unrelated structure. A real change of electronic state at a given structure shows against its single point, and is then listed as a doubt.", "states": "All of these are r²SCAN+rVV10's, unless a key names another method. An atom's number is its place in the cell, and a bonded neighbour is any atom within about 1.3 times the sum of the covalent radii, which at a saddle can be a mere contact. Energies count from the surface before the step, with any arriving gas far away. The dipole is the whole cell's, and is positive where its positive end is on top. The room above a site is the mean distance to the inhibitors' nearest heavy atom from points 1.5, 3 and 4.5 Å above it, each counted up to 6 Å. Positions are those of the precursor and the atoms that hold it, with the vacuum along +z.", "rates": "Rates are by transition-state theory, from each named method's energies on r²SCAN+rVV10's structures, with a value for each temperature. The spread is the range of the methods' logarithms. rev-vdW-DF2 and optB88-vdW are close kin, so their agreement shows little. Gases are ideal, with their translation, rigid rotation, symmetry number and spin. Estimated vibrations come from a rule of ours, which turns a gas's rigid motions into soft vibrations and is fitted to calculated ones, so their prefactors are only typical ones. On 919 calculated states, most of them outside that fit, it misses the free energy's thermal part by 12% on average (about 13-fold in a rate at 280 °C), and by far more with bulky ligands, so it's shifted to match a like calculated state where there is one. For a bulky precursor that is bonded or reacting on an insulator's layer, that shift instead comes from fits of ours to how tightly its structure is held, made on about 4,000 calculated states. With each face left out in turn, they miss those states' thermal part by 5% on average (about threefold in a rate at 250 °C). They're less sure in the most crowded states, and at a top that is no saddle. On a conductor's layer the same fits are used, and are less sure, since they were made on insulators. They're corrected there by half of their mean miss on the clean face, for that precursor or else for others. Every site is taken to cover 0.2 nm², to match the calculated one, to ignore its neighbours and to trap each molecule that strikes it while it's empty. Desorption follows from that by detailed balance. “At once” marks a constant over kT/h, about 10¹³ s⁻¹, where this theory fails and no spread is given. A reaction's rate is how fast an unreacted site is converted for good, if that were its only reaction. A product can fall back until its by-product leaves, or until a further step uses it up, which is assumed to take a second. Only the time that a site spends unreacted is counted, so a rate can exceed that step's. An H atom that splits off an arriving molecule on a metal is assumed not to return. The rate includes the wait for a molecule, so it can't exceed the collisions, and methods that all reach that limit may still differ on the barrier. Tunnelling, other conformers and a weakly bound molecule's free gliding are left out, so the spread isn't the whole error. These are single steps on an ideal face, and not rates of growth."}, "known_errors": ["This method's transition states missed our check against measurements: r²SCAN+rVV10 put 18 of 19, mostly of small molecules on silicon and metals, lower against the gas than experiments do, and was off by 0.38 eV on average (76% of their mean size, or 3.7 decades in a rate at 250 °C), and rev-vdW-DF2 by 0.30 eV (59%). A second check judged r²SCAN+rVV10's mean errors by pass marks that we fixed beforehand. Its measurements are mostly of small molecules, and its desorptions mostly of weakly bound ones, near 200 K. The 55 free-energy barriers to desorption from metals were 22% off, mostly too high, which passes, but is no better than guessing one value for all (rev-vdW-DF2 was 30% off, mostly too low, and misses). Without Au and Ag r²SCAN+rVV10's error is 32%, which would miss. The 31 on bare oxides and graphite were 18% off, which passes (rev-vdW-DF2 was 29% off, and misses). The 20 prefactors of desorption were 1.5 decades off, mostly too high, which only just passes, but is no better than guessing one value for all. The 16 free-energy barriers to a first reaction on metals were 26% off, mostly too low, which misses (rev-vdW-DF2 was 26% off, mostly too low, and misses). The 14 free-energy barriers to a layer's decomposition on metals were 51% off, mostly too high, which misses, and is no better than guessing one value for all (rev-vdW-DF2 was 50% off, and misses). The worst was four times too high, in a perfect layer that left its fragments no free site, and 3 more layers gave no value. The 10 chances that a precursor reacts at a collision were 4.2 decades off, too high in 8, which misses, and is no better than guessing one value for all (rev-vdW-DF2 was 4.0 decades off, too high in 8, and misses). About half of those references are our estimates from the dose that saturates a face, whereas the calculation is for its best site. The 12 chances that H₂ or CH₄ reacts at a collision with a metal were 1.6 decades off, too high in 12, which passes (rev-vdW-DF2 was 1.0 decades off, too high in 10, and passes). The 43 full layers' densities were 27% off, which misses. On metals the outcome was right for 42 of 43 molecules that react on heating, and 18 of 27 that leave whole, which misses. Another 5 of its slowest cases hadn't ended. No rate was checked for a precursor of Mo, Ru or Hf, on a native oxide, or for any precursor on a layer.", "The layer is one packing in a small periodic cell, on an ideal slab, and a missing molecule repeats in every cell. A real layer has a range of gaps, and boundaries and dirt, and can spread aside to make room. A co-reactant can also change it, as by hydrolysing a silane's remaining ligands. So these numbers don't say whether a real film grows. No barrier in a layer has been checked against a measurement.", "Forty cases on layers were searched again, from another seed and with twice the effort. In r²SCAN+rVV10, 76 bound states moved by 0.06 eV on average (5% of the binding), and three were lower by 0.2 to 0.9 eV. 126 reactions' tops moved by 0.15 eV (13% of their mean distance from the gas's level): 12 were lower by 0.2 to 1.3 eV, and 14 higher by 0.2 to 1.0. So the fastest rate at 250 °C moved over a hundredfold on 17 of 75 faces. Both searches share their potentials and their rules for sites, and can miss the same path.", "Outside the rates, energies are electronic ones, extrapolated to no smearing, with no zero-point, thermal or entropy terms and no spin–orbit coupling. They hold for this slab and coverage, and the slab's size wasn't varied for this case.", "These are calculated steps on ideal slabs, and no forecast of whether or where a film grows, even where the methods agree. A rule that we built on such steps called 22 of 50 published cases of selective deposition rightly (44%), where always saying “no selectivity” gets 25."], "on_the_full_layer": {"the_layer_alone": {"room_above_the_roomiest_site_Å": 3.1, "work_function_eV": 3.3, "dipole_e_Å": 1.37}, "binding": {"doubts": ["Some of these results are doubtful; see the notes after them."], "value": {"quantity": "adsorption energy of the whole precursor, which is negative where it binds", "eV": {"r²SCAN+rVV10": -1.02, "optB88-vdW": -1.29, "rev-vdW-DF2": -0.83}, "agreement": "The slab's 3 methods with dispersion agree on the sign, and span 0.46 eV, or 45% of r²SCAN+rVV10's value."}, "held_by": "no bond or hydrogen bond, going by distances", "shortest_distances_Å": {"its H to the face's Cu": 2.25}, "height_of_its_Hf_above_the_undisturbed_layer's_highest_heavy_atom_Å": 0.6, "bader_charge_of_the_bound_molecule_e": -0.01, "notes_on_the_results": {"doubts": ["The search moved inhibitors by up to 2.1 Å across the face, and the energies include that. No barrier to those moves was calculated, so the layer may block more than this shows."]}}, "reactions": [{"sort": "scission of one of its C–H bonds", "equation": "Hf(NMe₂)₄ → C₈H₂₃HfN₄* + H*, by C–H scission", "outcome": "DFT converged a saddle, which in the learned potential leads from the whole precursor to the products.", "doubts": ["Some of these results are doubtful; see the notes after them."], "values": [{"quantity": "energy of the saddle, from the layer and the gas apart", "eV": {"r²SCAN+rVV10": 0.05, "optB88-vdW": -0.18, "rev-vdW-DF2": 0.26}, "agreement": "The slab's 3 methods with dispersion disagree on the sign, and span 0.44 eV, about a value near zero."}, {"quantity": "barrier, from the bound precursor to the saddle", "eV": {"r²SCAN+rVV10": 1.07, "optB88-vdW": 1.11, "rev-vdW-DF2": 1.08}, "agreement": "The slab's 3 methods with dispersion span 0.04 eV, or 4% of r²SCAN+rVV10's value."}, {"quantity": "reaction energy with all the products on the surface, from the layer and the gas apart", "eV": {"r²SCAN+rVV10": -0.36, "optB88-vdW": -0.4, "rev-vdW-DF2": 0.01}, "agreement": "The slab's 3 methods with dispersion lie on both sides of zero, and span 0.41 eV, or 114% of r²SCAN+rVV10's value."}], "states": [{"state": "the reaction's top", "energy_eV": 0.05, "lengths_Å": {"C174–H178": 2.0, "H178–Cu101": 1.73, "C174–Cu101": 2.82}, "height_of_its_Hf_above_the_undisturbed_layer's_highest_heavy_atom_Å": -0.1, "bonded_neighbours_Å": {"Cu101": "H178 1.73, 9 Cu at 2.47 to 2.55", "C174": "H179 1.09, H177 1.09, N175 1.32", "H178": "Cu101 1.73, Cu102 1.80, Cu105 1.81"}, "bader_charges_e": {"Cu101": 0.08, "C174": 0.55, "H178": -0.27}, "work_function_eV": 2.83, "dipole_e_Å": 1.76}, {"state": "the products on the surface", "energy_eV": -0.36, "lengths_Å": {"C174–H178": 2.94, "H178–Cu101": 1.75, "C174–Cu101": 2.15}, "height_of_its_Hf_above_the_undisturbed_layer's_highest_heavy_atom_Å": -0.3, "bonded_neighbours_Å": {"Cu101": "H178 1.75, C174 2.15, 9 Cu at 2.43 to 2.76", "C174": "H179 1.09, H177 1.11, N175 1.42, Cu101 2.15", "H178": "Cu102 1.69, Cu97 1.71, Cu101 1.75"}, "bader_charges_e": {"Cu101": 0.21, "C174": 0.18, "H178": -0.31}, "work_function_eV": 3.29, "dipole_e_Å": 1.38}], "notes_on_the_results": {"doubts": ["The search moved inhibitors by up to 2.1 Å across the face, and the energies include that. No barrier to those moves was calculated, so the layer may block more than this shows."]}}, {"sort": "scission of its Hf–NMe₂ bond", "equation": "Hf(NMe₂)₄ → Hf(NMe₂)₃* + NMe₂*"}, {"sort": "an attack at the O that anchors the inhibitor, with a ligand going to the face's Cu", "equation": "[C₁₁H₁₉O₂]* + Hf(NMe₂)₄ → NMe₂* + [C₁₁H₁₉O₂]Hf(NMe₂)₃*"}], "rates": {"celsius": [150, 250, 350], "gas_pressure_Pa": 10, "log10_collisions_with_a_site_per_second": [4.1, 4.1, 4.0], "the_whole_molecule": {"vibrations": "estimated", "entropy_of_adsorption_J_per_mol_K_at_250_C_and_1_bar": -215, "desorption": {"log10_prefactor_per_second_at_250_C": 19.1, "arrhenius_activation_energy_eV_at_250_C": {"r²SCAN+rVV10": 0.91, "rev-vdW-DF2": 0.71, "optB88-vdW": 1.18}, "log10_rate_constant_per_second": {"r²SCAN+rVV10": [8.3, 10.3, 11.7], "rev-vdW-DF2": [10.6, 12.2, "at once"], "optB88-vdW": [5.0, 7.7, 9.5], "spread": [5.6, 4.5, null]}}, "log10_share_of_sites_taken_if_it_did_not_react": {"r²SCAN+rVV10": [-4.1, -6.3, -7.7], "rev-vdW-DF2": [-6.5, -8.1, -9.3], "optB88-vdW": [-0.9, -3.6, -5.5], "spread": [5.6, 4.5, 3.8]}}, "reactions": [{"equation": "Hf(NMe₂)₄ → C₈H₂₃HfN₄* + H*, by C–H scission", "note": "By r²SCAN+rVV10 at 150 °C its H could return within a second, so its rate holds only if that H is carried off.", "vibrations": "estimated", "over_its_transition_state_from_the_bound_molecule": {"log10_prefactor_per_second_at_250_C": 11.6, "log10_rate_constant_per_second": {"r²SCAN+rVV10": [0.5, 2.6, 4.0], "rev-vdW-DF2": [0.4, 2.5, 4.0], "optB88-vdW": [0.0, 2.2, 3.7], "spread": [0.5, 0.4, 0.3]}}, "log10_rate_per_site_per_second_if_it_were_the_only_reaction": {"r²SCAN+rVV10": [-3.6, -3.7, -3.7], "rev-vdW-DF2": [-6.1, -5.6, -5.3], "optB88-vdW": [-0.9, -1.4, -1.8], "spread": [5.2, 4.2, 3.5]}}, {"equation": "Hf(NMe₂)₄ → Hf(NMe₂)₃* + NMe₂*"}, {"equation": "[C₁₁H₁₉O₂]* + Hf(NMe₂)₄ → NMe₂* + [C₁₁H₁₉O₂]Hf(NMe₂)₃*, where the inhibitor's group is in square brackets", "note": "By r²SCAN+rVV10 at 250 °C its product mostly falls back, so its rate rests on the assumed further step, and would be higher if that is quicker.", "vibrations": "estimated", "over_its_transition_state_from_the_bound_molecule": {"log10_prefactor_per_second_at_250_C": 9.7, "log10_rate_constant_per_second": {"r²SCAN+rVV10": ["at once", 12.8, 12.3], "rev-vdW-DF2": ["at once", "at once", 13.1], "optB88-vdW": ["at once", "at once", 12.8], "spread": [null, null, 0.8]}}, "log10_reverse_rate_constant_per_second": {"r²SCAN+rVV10": [3.0, 4.7, 6.0], "rev-vdW-DF2": [2.8, 4.6, 5.8], "optB88-vdW": [3.3, 5.0, 6.2], "spread": [0.5, 0.4, 0.4]}, "log10_rate_of_first_reaching_its_product_per_site_per_second": {"r²SCAN+rVV10": [4.1, 4.1, 4.0], "rev-vdW-DF2": [4.1, 4.1, 3.6], "optB88-vdW": [4.1, 4.1, 4.0], "spread": [0.0, 0.0, 0.4]}, "log10_rate_per_site_per_second_if_it_were_the_only_reaction": {"r²SCAN+rVV10": [4.1, 1.8, -1.3], "rev-vdW-DF2": [4.1, 1.0, -2.0], "optB88-vdW": [4.1, 4.0, 1.1], "spread": [0.0, 3.0, 3.1]}}]}}, "on_the_layer_with_one_molecule_missing": {"the_layer_alone": {"room_above_the_roomiest_site_Å": 5.3, "work_function_eV": 3.8, "dipole_e_Å": 0.95}, "binding": {"value": {"quantity": "adsorption energy of the whole precursor, which is negative where it binds", "eV": {"r²SCAN+rVV10": -1.92, "optB88-vdW": -1.78, "rev-vdW-DF2": -1.44}, "agreement": "The slab's 3 methods with dispersion agree on the sign, and span 0.48 eV, or 25% of r²SCAN+rVV10's value."}, "held_by": "bonding of its Hf to the face's Cu and bonding of its N to the face's Cu", "shortest_distances_Å": {"its N to the face's Cu": 2.11, "its Hf to the face's Cu": 2.81}, "height_of_its_Hf_above_the_undisturbed_layer's_highest_heavy_atom_Å": -2.5, "bader_charge_of_the_bound_molecule_e": 0.07}, "reactions": [{"sort": "scission of one of its C–H bonds", "equation": "Hf(NMe₂)₄ → C₈H₂₃HfN₄* + H*, by C–H scission", "outcome": "DFT converged a saddle, which in the learned potential leads from the whole precursor to the products. On the way in between the inhibitors, the potential found no hump that lay above both its own top of the reaction and a level 1.1 eV under the gas.", "values": [{"quantity": "energy of the saddle, from the layer and the gas apart", "eV": {"r²SCAN+rVV10": -0.98, "optB88-vdW": -0.8, "rev-vdW-DF2": -0.53}, "agreement": "The slab's 3 methods with dispersion agree on the sign, and span 0.45 eV, or 46% of r²SCAN+rVV10's value."}, {"quantity": "barrier, from the bound precursor to the saddle", "eV": {"r²SCAN+rVV10": 0.94, "optB88-vdW": 0.98, "rev-vdW-DF2": 0.92}, "agreement": "The slab's 3 methods with dispersion span 0.06 eV, or 6% of r²SCAN+rVV10's value."}, {"quantity": "reaction energy with all the products on the surface, from the layer and the gas apart", "eV": {"r²SCAN+rVV10": -1.65, "optB88-vdW": -1.18, "rev-vdW-DF2": -0.97}, "agreement": "The slab's 3 methods with dispersion agree on the sign, and span 0.68 eV, or 41% of r²SCAN+rVV10's value."}], "states": [{"state": "the reaction's top", "energy_eV": -0.98, "lengths_Å": {"C142–H146": 1.76, "H146–Cu103": 1.72, "C142–Cu103": 2.58}, "height_of_its_Hf_above_the_undisturbed_layer's_highest_heavy_atom_Å": -2.6, "bonded_neighbours_Å": {"Cu103": "H146 1.72, 9 Cu at 2.46 to 2.56", "C142": "H147 1.09, H145 1.09, N143 1.33", "H146": "Cu103 1.72, Cu83 1.84"}, "bader_charges_e": {"Cu103": 0.12, "C142": 0.53, "H146": -0.23}, "work_function_eV": 3.2, "dipole_e_Å": 1.45}, {"state": "the products on the surface", "energy_eV": -1.65, "lengths_Å": {"C142–H146": 5.33, "H146–Cu103": 3.93, "C142–Cu103": 2.49}, "height_of_its_Hf_above_the_undisturbed_layer's_highest_heavy_atom_Å": -2.6, "bonded_neighbours_Å": {"Cu103": "N143 2.07, 9 Cu at 2.46 to 2.68, Hf141 3.25", "C142": "H145 1.10, H147 1.11, N143 1.45, Cu98 2.10, Cu102 2.32", "H146": "Cu86 1.73, Cu84 1.73, Cu87 1.74"}, "bader_charges_e": {"Cu103": 0.18, "C142": 0.04, "H146": -0.31}, "work_function_eV": 3.35, "dipole_e_Å": 1.32}], "positions_Å": {"the reaction's top": "Cu83 11.66 2.43 12.13; Cu103 11.61 -0.03 12.18; Cu105 9.52 -3.77 12.41; Cu106 11.63 -2.49 12.02; Cu108 13.75 -3.78 12.38; Hf141 11.89 -2.82 14.71; C142 11.44 0.32 14.72; N143 12.21 -0.70 15.09; C144 13.44 -0.30 15.76; H145 11.54 1.28 15.23; H146 12.14 1.12 13.32; H147 10.44 0.11 14.34; H148 14.18 0.02 15.02; H149 13.84 -1.13 16.34; H150 13.25 0.53 16.44; C151 9.69 -4.96 15.12; N152 9.90 -3.65 14.49; C153 8.95 -2.70 15.09; H154 8.69 -5.35 14.86; H155 10.41 -5.69 14.75; H156 9.77 -4.89 16.21; H157 9.06 -2.67 16.18; H158 7.92 -2.96 14.84; H159 9.12 -1.69 14.69; C160 14.85 -3.40 15.15; N161 13.63 -4.00 14.60; C162 13.67 -5.43 14.88; H163 14.86 -3.46 16.25; H164 14.94 -2.35 14.84; H165 15.74 -3.92 14.76; H166 12.73 -5.92 14.59; H167 14.48 -5.92 14.32; H168 13.86 -5.63 15.95; C169 12.03 -4.14 17.52; N170 11.74 -2.93 16.78; C171 11.31 -1.90 17.71; H172 12.20 -4.99 16.86; H173 12.93 -4.03 18.16; H174 11.20 -4.41 18.19; H175 11.03 -0.98 17.20; H176 10.43 -2.24 18.29; H177 12.10 -1.66 18.44"}}], "not_searched": ["No further reaction was searched, since in the learned potential the precursor reacts freely with the face itself."], "rates": {"celsius": [150, 250, 350], "gas_pressure_Pa": 10, "log10_collisions_with_a_site_per_second": [4.1, 4.1, 4.0], "the_whole_molecule": {"vibrations": "estimated", "entropy_of_adsorption_J_per_mol_K_at_250_C_and_1_bar": -295, "desorption": {"log10_prefactor_per_second_at_250_C": 23.3, "arrhenius_activation_energy_eV_at_250_C": {"r²SCAN+rVV10": 1.83, "rev-vdW-DF2": 1.35, "optB88-vdW": 1.69}, "log10_rate_constant_per_second": {"r²SCAN+rVV10": [1.4, 5.6, 8.4], "rev-vdW-DF2": [7.1, 10.2, 12.3], "optB88-vdW": [3.1, 7.0, 9.6], "spread": [5.7, 4.6, 3.9]}}, "log10_share_of_sites_taken_if_it_did_not_react": {"r²SCAN+rVV10": [0.0, -1.6, -4.4], "rev-vdW-DF2": [-3.0, -6.2, -8.3], "optB88-vdW": [0.0, -2.9, -5.6], "spread": [3.0, 4.6, 3.9]}}, "reactions": [{"equation": "Hf(NMe₂)₄ → C₈H₂₃HfN₄* + H*, by C–H scission", "note": "By r²SCAN+rVV10 at 150 °C its H could return within a second, so its rate holds only if that H is carried off.", "vibrations": "estimated", "over_its_transition_state_from_the_bound_molecule": {"log10_prefactor_per_second_at_250_C": 13.2, "arrhenius_activation_energy_eV_at_250_C": {"r²SCAN+rVV10": 0.89, "rev-vdW-DF2": 0.87, "optB88-vdW": 0.93}, "log10_rate_constant_per_second": {"r²SCAN+rVV10": [2.6, 4.6, 6.0], "rev-vdW-DF2": [2.9, 4.8, 6.2], "optB88-vdW": [2.2, 4.3, 5.7], "spread": [0.7, 0.5, 0.5]}}, "log10_reverse_rate_constant_per_second": {"r²SCAN+rVV10": [4.6, 6.2, 7.3], "rev-vdW-DF2": [7.4, 8.4, 9.2], "optB88-vdW": [8.2, 9.1, 9.7], "spread": [3.6, 2.9, 2.4]}, "log10_chance_that_a_colliding_molecule_reacts_before_it_leaves": {"r²SCAN+rVV10": [0.0, -1.0, -2.4], "rev-vdW-DF2": [-4.3, -5.4, -6.1], "optB88-vdW": [-1.0, -2.7, -3.9], "spread": [4.3, 4.4, 3.7]}, "log10_rate_per_site_per_second": {"r²SCAN+rVV10": [2.6, 3.0, 1.6], "rev-vdW-DF2": [-0.1, -1.3, -2.1], "optB88-vdW": [2.1, 1.4, 0.2], "spread": [2.7, 4.3, 3.7]}}]}}, "run_times": ["annealing of the layer with the learned potential PET-MAD and D3(BJ), 2 runs (140 to 172 atoms): 351 to 1,108 s each on 16 vCPUs (AMD EPYC, Intel Xeon).", "search for the precursor's poses on the layer with the learned potential PET-MAD and D3(BJ), 2 runs (177 to 209 atoms): 1,246 to 1,249 s each on 16 vCPUs (AMD EPYC).", "search for the precursor's reaction in the layer with the learned potential PET-MAD and D3(BJ), 4 runs (177 to 209 atoms): 2,652 to 5,043 s each on 16 vCPUs (AMD EPYC, Intel Xeon).", "r²SCAN+rVV10 relaxation of a molecule in the DFT code, with the learned potential PET-MAD choosing the steps (37 atoms): 101 s on 16 vCPUs (AMD EPYC).", "r²SCAN+rVV10 single point of a molecule in the DFT code, with a search for lower electronic states (37 atoms): 54 s on 16 vCPUs (AMD EPYC).", "r²SCAN+rVV10 relaxation, with the learned potential PET-MAD choosing the steps, 21 runs (140 to 209 atoms): 68 to 3,399 s each on 16 vCPUs (AMD EPYC, Intel Xeon).", "anneals by molecular dynamics, and relaxations with a learned potential, and not DFT, 11 runs (177 to 209 atoms): 102 to 200 s each on one shared H100.", "r²SCAN+rVV10 single point, with a search for lower electronic states, 12 runs (140 to 209 atoms): 986 to 6,539 s each on 16 vCPUs (AMD EPYC, Intel Xeon).", "r²SCAN+rVV10 search for a saddle in the DFT code, with the learned potential PET-MAD choosing the steps, 8 runs (177 to 209 atoms): 418 to 5,012 s each on 16 vCPUs (AMD EPYC, Intel Xeon).", "a run of the DFT code that needed more memory, 4 runs (209 atoms): 875 to 2,112 s each on 16 vCPUs (AMD EPYC, Intel Xeon).", "r²SCAN+rVV10 single point, with a search for lower electronic states (209 atoms): 771 s on 32 vCPUs (AMD EPYC).", "rev-vdW-DF2 single point, with a search for lower electronic states, 10 runs (140 to 209 atoms): 635 to 4,280 s each on 16 vCPUs (AMD EPYC, Intel Xeon).", "optB88-vdW single point, with a search for lower electronic states, 11 runs (140 to 209 atoms): 971 to 3,439 s each on 16 vCPUs (AMD EPYC, Intel Xeon).", "rev-vdW-DF2 single point of a molecule in the DFT code, with a search for lower electronic states (37 atoms): 31 s on 16 vCPUs (AMD EPYC).", "optB88-vdW single point of a molecule in the DFT code, with a search for lower electronic states (37 atoms): 23 s on 16 vCPUs (AMD EPYC).", "optB88-vdW single point, with a search for lower electronic states (209 atoms): 1,464 s on 32 vCPUs (Intel Xeon).", "rev-vdW-DF2 single point, with a search for lower electronic states, 2 runs (209 atoms): 515 to 596 s each on 32 vCPUs (AMD EPYC, Intel Xeon)."]}